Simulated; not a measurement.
{"material": "amorphous In₆₅Ge₂₂Zn₁₃ oxide", "nominal_atomic_percent": {"Ge": 8.64, "In": 25.54, "O": 60.71, "Zn": 5.11}, "how_its_cells_were_made": "The learned potential PET-MAD-S 1.6 cooled 6 melts of about 102 atoms (starting temperature 3100 to 4000 K) at 69 to 89 K/ps, with its pressure corrected to DFT's, to 45% of their starting temperature, and then to 300 K in a few ps. VASP, in r²SCAN+rVV10 without spin, then relaxed each glass's atoms and volume at 0 K. Springs kept the hot anions from pairing. So fast a quench leaves more disorder than a real glass has, and the composition may really crystallise or unmix.", "cell": "Number 6 of 6. One cell's values scatter about the glass's.", "atoms_in_the_cell": {"Ge": 9, "In": 26, "O": 62, "Zn": 5}, "structure": {"method": "A learned potential's quench, last relaxed in r²SCAN+rVV10 by our DFT code.", "cubic_cell_side_angstrom": 11.027, "positions_angstrom": {"Ge": [[10.09, 7.03, 3.74], [2.3, 10.38, 10.18], [0.56, 9.03, 2.09], [0.94, 3.36, 3.36], [2.03, 8.1, 4.71], [5.89, 10.01, 7.37], [8.51, 8.77, 9.3], [4.53, 1.27, 6.35], [4.1, 5.91, 10.11]], "In": [[10.99, 2.52, 6.17], [7.78, 8.26, 5.58], [4.95, 1.03, 9.88], [10.8, 4.45, 9.03], [5.83, 1.42, 2.45], [2.3, 0.53, 3.97], [5.5, 9.12, 10.86], [5.89, 6.2, 2.09], [2.16, 10.59, 7.13], [0.25, 1.24, 1.41], [1.89, 5.18, 6.49], [8.34, 2.59, 8.33], [9.54, 10.67, 7.23], [4.67, 6.83, 5.62], [3.39, 3.55, 1.41], [2.6, 2.86, 9.06], [7.4, 2.0, 5.35], [0.92, 7.54, 9.56], [5.14, 9.36, 3.23], [8.02, 0.67, 0.07], [5.15, 4.21, 7.56], [1.07, 6.15, 1.27], [8.15, 5.09, 6.07], [8.72, 10.34, 3.38], [6.81, 3.8, 10.88], [8.74, 3.97, 2.49]], "O": [[5.86, 8.54, 6.39], [7.99, 7.15, 9.71], [3.91, 2.64, 10.7], [0.79, 0.05, 10.79], [9.22, 0.85, 9.26], [0.2, 7.32, 5.09], [5.97, 0.23, 0.69], [6.81, 1.99, 9.73], [3.56, 10.01, 0.23], [5.84, 4.94, 9.48], [1.96, 4.68, 2.44], [0.74, 4.27, 4.88], [3.39, 4.92, 8.75], [8.53, 6.61, 4.37], [2.07, 2.14, 2.41], [5.46, 8.12, 1.6], [7.4, 0.86, 3.65], [7.81, 9.59, 10.67], [8.28, 3.74, 4.46], [9.46, 0.21, 1.58], [4.44, 2.24, 7.88], [2.57, 7.14, 6.13], [5.05, 3.32, 2.56], [4.22, 10.51, 6.73], [4.28, 0.17, 3.27], [0.73, 2.86, 10.14], [0.48, 1.76, 4.29], [7.64, 5.35, 1.25], [1.7, 9.77, 5.2], [1.55, 7.8, 2.95], [2.46, 6.5, 10.69], [10.01, 8.63, 2.85], [5.64, 5.78, 4.04], [5.28, 2.25, 5.08], [4.96, 7.4, 9.63], [1.95, 9.23, 8.86], [0.61, 6.2, 7.95], [6.14, 5.95, 6.84], [2.79, 1.34, 5.86], [2.84, 0.65, 9.07], [8.6, 6.92, 7.0], [10.16, 8.8, 8.64], [0.38, 0.6, 7.46], [3.85, 4.72, 5.89], [9.27, 9.74, 5.38], [1.3, 3.46, 7.54], [10.8, 5.94, 10.57], [3.8, 8.14, 4.2], [6.35, 0.58, 6.73], [0.58, 8.27, 0.55], [10.35, 5.84, 2.5], [4.56, 5.26, 0.71], [9.72, 4.0, 7.24], [8.77, 4.07, 9.89], [7.09, 9.03, 3.73], [5.43, 10.19, 9.06], [7.75, 9.55, 7.84], [10.63, 3.15, 2.15], [7.03, 3.44, 6.95], [1.09, 10.6, 2.48], [9.08, 1.53, 6.49], [7.57, 2.54, 1.35]], "Zn": [[0.09, 1.19, 9.35], [6.54, 6.62, 8.59], [8.9, 5.89, 10.85], [4.81, 4.01, 4.35], [10.43, 7.28, 6.93]]}}, "density": {"method": "The volume that VASP's r²SCAN+rVV10 gave after the learned potential's quench.", "known_error": "It was 4% from the measured density (root mean square) in 45 oxide glasses and dense films.", "g_per_cm3": 6.14}, "thermal_conductivity": {"method": "Calculated by the harmonic theory of Allen and Feldman, in r²SCAN+rVV10 without spin, by our plane-wave PAW DFT code. That relaxed the cell's atoms again at its volume, to 0.003 eV/Å, and found its force constants by perturbation theory, at 500 eV and Γ. They were interpolated to 4×4×4 wavevectors, with the long-ranged forces of the Born charges. A mode's diffusivity sums its couplings to the others by the heat flux, and we gave that sum's delta function a Gaussian's standard deviation of 0.99 meV, which is four spacings of the lower half of the modes. The modes have Bose–Einstein statistics, and the structure is frozen at every temperature. Anharmonicity, the long free paths of sound waves, any electrons' heat and a film's interfaces are left out.", "known_error": "It usually reads low, and it failed its check on films. For about 55 bulk oxide glasses at room temperature, it gave a median 0.8 of the measured value, and 0.65 to 1.1 for eight in ten. About a quarter of those were measured as diffusivities, which we multiplied by our own heat capacities. For 19 oxide and nitride films the median was 0.8 too, but that range was 0.5 to 1.6, and it predicted the changes between one laboratory's films no better than assuming none. In–Zn and In–Ga–Zn oxides read 0.45 to 0.75, and no oxide of Hf or Zr could be checked. Other temperatures are nearly unchecked, and the cold values can be much lower still, as Si₃N₄'s was at 100 K.", "at_300_k_w_per_m_k": 0.71, "along_x_y_and_z_at_300_k_w_per_m_k": [0.702, 0.727, 0.699], "by_temperature_w_per_m_k": {"100 K": 0.418, "150 K": 0.538, "200 K": 0.618, "250 K": 0.672, "300 K": 0.71, "400 K": 0.755, "500 K": 0.78, "600 K": 0.794}}, "dielectric_response": {"method": "Perturbation theory in r²SCAN+rVV10 by our DFT code, on a shifted 2×2×2 mesh, with the ions' part from the harmonic modes at Γ. One soft mode can dominate that part in a cell.", "known_error": "These weren't themselves checked against measurements. In 356 oxide cells both constants were a median 2% above those of a method in VASP, whose static constant erred by about 25% against measured oxides. That one was 1.6 to 1.8 times too high for five of nine films with much La or Zr, and only 0.4 to 0.6 of the four highest measured constants, those of Nb₂O₅, SrTa₂O₆, LaLuO₃ and a bismuth borate.", "electronic_dielectric_constant": 4.06, "static_dielectric_constant": 12.5, "mean_born_charges_e": {"Ge": 3.49, "In": 3.27, "O": -2.04, "Zn": 2.07}}, "run_times": ["r²SCAN+rVV10 relaxation, perturbation theory with a field and Allen–Feldman sums in our DFT code (102 atoms): 714 s on 16 vCPUs (AMD EPYC)."]}